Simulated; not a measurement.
{"material": "amorphous SiO₂/largely crystalline HfO₂ with an oxide layer of 75% La and 25% P", "family": "dipole layers between amorphous silica and largely crystalline hafnia", "design": {"dopant": "La", "codopant": "P", "share": 25}, "added_cations_1e14_per_cm2": {"La": 5.44, "P": 1.81}, "method": "Learned potentials made this structure. NEP89 quenched the two films, and PET-MAD relaxed them, and then, with every mass set to 25 u, melted the middle of the stack at 5000 K, held it at 3200 K for 4.5 ps, cooled it to 1400 K in 9 ps and then to 100 K, and relaxed it. r²SCAN at 500 eV (PAW, Γ point, dipole correction) then relaxed it for up to 12 steps, towards 0.12 eV/Å. Atoms tagged 0 stayed where the potentials put them, and those tagged 2 moved as one body. The undoped stacks' and crystalline oxides' values were calculated beforehand in the DFT code, with the same PAW files. A threshold shift is the vacuum step of a blank, which is the same stack with a layer of HfO₂, less this stack's. In trials with P alone, no chain of bonds joined the silica to the hafnia in 3 of 16 cells. The shift of such a cell is that of two separate faces with the oxide between them, and not of a bonded gate stack.", "check_against_measurements": "This method missed its check: for six elements, differences between mean shifts were 0.32 V off, where 0.25 was allowed and predicting no change gives 0.44. That supports a large change's direction, and not its size. The other quantities are unchecked. No measured shift was compared for P.", "limits": "There is no silicon channel, gate metal or fixed charge, and the layer was put at the interface by hand. The potentials have no explicit long-range electrostatics. PET-MAD's energies favour large dipoles more than r²SCAN's do, so it probably exaggerates differences between layers. The slab's free faces can set its gap. The melt's height is fixed by an assumed volume for each oxide, which the added thickness mostly repeats.", "note": "This is one small glass. Its step scatters from glass to glass by 0.6 to 1.2 V, depending on the layer, so only the mean of many is a prediction. A state's shares are as the DFT code divides it among the atoms, and another division would give other shares.", "zero_of_the_shifts": "The blank only adds HfO₂ to HfO₂, which should shift nothing, yet its vacuum step lies 0.26 ± 0.05 V from that of the stack with no layer, for an unknown cause. So the zero of these shifts is unsure by about that much, and those from the blank were mostly more negative than the measured ones.", "threshold_shift_of_all_cells_V": {"mean": -0.515, "standard_error": 0.074, "cells": 128, "mean_from_the_stack_with_no_layer": -0.25}, "r2SCAN": {"vacuum_step_hafnia_less_silica_eV": -0.632, "slab_gap_eV": 4.196, "highest_filled_state_shares": {"O": 0.96, "Si": 0.0, "Hf": 0.04, "La": 0.0, "P": 0.0}, "lowest_empty_state_shares": {"O": 0.4, "Si": 0.0, "Hf": 0.58, "La": 0.02, "P": 0.0}, "threshold_shift_V": -1.19, "largest_force_left_eV_per_angstrom": 0.067, "dopants": {"La": {"effective_coordination_number": 5.32, "oxygen_bond_angstrom": 2.413, "share_of_its_oxygens_on_Si": 0.38, "share_of_its_oxygens_on_Hf": 0.55}, "P": {"effective_coordination_number": 3.94, "oxygen_bond_angstrom": 1.536, "share_of_its_oxygens_on_Si": 0.12, "share_of_its_oxygens_on_Hf": 0.5}}, "Si_O_Si_bridges": 44, "oxygens_on_one_Si": 8, "O_O_bonds": 0}, "structure_from_the_learned_potentials": {"cell_angstrom": [10.5, 10.5, 30.0], "elements": "O O Si O O O O O O Si Si Si Si O O Si O Si O O O Si Si O O Si O O Si O O O O Si O Si Si O O Si O O O O O O O O Si O O O Si O O O O Si Si Si Si O Si Si O O O O O Si O O Hf O O Hf O Hf Hf O O O Hf Hf O O Hf O Hf O Hf O O O Hf O Hf O O O O O Hf O O O O O O O O O O O O O O O O Hf O O Hf Hf O O O Hf O O Hf Hf O O O Hf O O Hf Hf O Hf Hf Hf O O O O La La La O O La P O O O O O O La O O P La", "tags": "1100100101001000111011101110101010011110011010010110010101100001001110102121212121212111222222121111122122221112111121111112112222112222122121221111111111111111111111", "positions_angstrom": [[1.045, 10.481, 12.806], [4.554, 8.494, 10.011], [0.344, 5.976, 6.284], [9.718, 9.804, 5.473], [3.444, 4.216, 10.146], [4.152, 6.838, 7.971], [7.251, 0.693, 5.357], [10.28, 4.302, 14.968], [0.529, 8.757, 7.592], [7.417, 0.422, 11.252], [0.458, 9.596, 8.964], [3.5, 6.407, 6.544], [4.735, 7.31, 11.112], [6.832, 5.11, 6.834], [0.654, 3.058, 8.016], [5.507, 4.121, 6.703], [6.966, 10.424, 9.805], [9.126, 8.584, 11.154], [7.89, 5.702, 9.153], [6.113, 8.684, 7.977], [7.794, 4.732, 11.512], [4.203, 3.023, 9.373], [7.363, 6.005, 10.605], [4.323, 5.068, 6.087], [10.283, 7.911, 12.033], [2.17, 1.024, 13.009], [1.386, 4.807, 11.594], [5.189, 3.599, 8.211], [1.37, 1.992, 8.966], [5.562, 2.706, 5.831], [4.946, 7.881, 12.57], [8.28, 10.356, 7.56], [7.615, 3.187, 13.512], [6.818, 10.139, 8.244], [4.544, 0.043, 5.441], [0.842, 3.295, 11.771], [3.027, 5.047, 11.467], [6.086, 0.467, 12.168], [9.54, 9.117, 9.691], [5.759, 1.071, 5.994], [3.595, 9.379, 7.591], [3.236, 6.605, 11.046], [5.069, 2.287, 10.562], [9.48, 6.137, 7.214], [5.072, 2.473, 13.352], [8.721, 3.647, 7.565], [3.735, 7.748, 5.582], [1.592, 9.19, 10.02], [0.486, 8.895, 5.957], [8.016, 1.951, 11.182], [8.0, 7.371, 11.166], [1.92, 6.02, 6.762], [4.563, 8.34, 8.395], [2.368, 7.802, 17.653], [1.916, 9.595, 5.513], [5.767, 6.156, 10.636], [0.292, 7.362, 5.388], [4.904, 1.545, 12.0], [6.316, 2.887, 14.416], [8.717, 0.44, 6.089], [3.476, 9.358, 5.963], [0.119, 4.393, 5.806], [10.071, 3.192, 6.8], [8.256, 3.275, 12.058], [9.642, 1.796, 6.087], [0.574, 0.648, 8.588], [2.997, 2.052, 8.812], [0.988, 2.349, 10.506], [6.616, 1.751, 15.46], [8.234, 5.179, 7.702], [8.428, 9.856, 11.908], [5.866, 0.78, 7.59], [6.625, 5.901, 23.116], [8.142, 6.884, 14.814], [4.876, 7.014, 22.825], [6.643, 6.703, 19.096], [6.624, 4.528, 24.588], [4.8, 4.602, 20.512], [1.377, 3.237, 24.216], [6.176, 8.554, 19.581], [3.127, 4.528, 24.587], [4.496, 5.858, 18.827], [8.376, 8.487, 24.212], [8.458, 7.761, 16.672], [1.378, 9.742, 22.629], [8.458, 7.161, 18.613], [0.678, 9.215, 17.613], [4.784, 0.426, 18.855], [3.125, 5.901, 23.114], [3.125, 9.778, 24.588], [10.126, 0.654, 23.112], [10.126, 4.53, 24.589], [3.126, 2.087, 24.643], [6.626, 7.337, 24.641], [8.474, 3.277, 18.77], [1.377, 4.492, 22.632], [3.347, 1.834, 18.466], [9.206, 9.536, 17.577], [1.736, 0.245, 18.588], [4.059, 3.183, 17.064], [9.61, 3.498, 20.316], [8.374, 4.492, 22.633], [8.376, 3.237, 24.216], [6.785, 4.368, 18.486], [10.126, 2.089, 24.64], [3.125, 7.336, 24.639], [4.876, 1.766, 22.826], [10.126, 7.34, 24.64], [3.194, 0.604, 21.006], [6.468, 5.748, 20.887], [1.518, 6.834, 13.992], [8.374, 9.742, 22.628], [1.55, 9.946, 15.9], [10.279, 0.412, 20.966], [0.036, 7.584, 16.342], [3.179, 8.528, 20.481], [8.375, 7.016, 22.824], [1.922, 2.928, 19.344], [0.807, 5.786, 19.768], [4.883, 9.872, 20.503], [6.445, 6.544, 17.004], [6.571, 0.345, 21.036], [1.54, 10.059, 20.503], [6.625, 0.651, 23.116], [3.084, 5.543, 20.981], [4.561, 2.904, 19.713], [10.125, 9.78, 24.582], [1.377, 8.487, 24.212], [4.875, 9.739, 22.631], [1.377, 1.768, 22.825], [2.371, 7.0, 19.516], [0.974, 4.04, 20.543], [4.877, 4.49, 22.63], [6.627, 2.087, 24.642], [6.626, 9.778, 24.587], [4.876, 8.485, 24.214], [5.771, 4.231, 15.152], [8.376, 1.768, 22.824], [3.125, 0.651, 23.116], [2.006, 6.848, 15.893], [1.375, 7.017, 22.824], [5.239, 4.842, 17.112], [10.125, 5.902, 23.116], [4.877, 3.236, 24.214], [3.44, 0.837, 11.992], [9.839, 3.498, 12.272], [1.722, 2.602, 12.972], [3.603, 8.953, 14.984], [3.183, 3.673, 14.834], [5.728, 7.413, 14.744], [9.814, 6.112, 13.564], [3.881, 5.939, 15.857], [6.923, 8.945, 16.043], [2.018, 8.526, 12.119], [0.413, 3.879, 16.287], [2.938, 0.92, 14.462], [0.702, 8.461, 19.55], [7.992, 1.428, 18.651], [1.431, 5.05, 16.622], [3.705, 4.744, 12.854], [1.29, 2.655, 16.148], [6.428, 0.35, 17.148], [3.825, 0.414, 16.624], [9.821, 3.761, 17.369], [3.002, 10.249, 15.551], [8.426, 9.898, 20.083]]}, "structure_after_r2SCAN": {"cell_angstrom": [10.5, 10.5, 30.0], "elements": "O O Si O O O O O O Si Si Si Si O O Si O Si O O O Si Si O O Si O O Si O O O O Si O Si Si O O Si O O O O O O O O Si O O O Si O O O O Si Si Si Si O Si Si O O O O O Si O O Hf O O Hf O Hf Hf O O O Hf Hf O O Hf O Hf O Hf O O O Hf O Hf O O O O O Hf O O O O O O O O O O O O O O O O Hf O O Hf Hf O O O Hf O O Hf Hf O O O Hf O O Hf Hf O Hf Hf Hf O O O O La La La O O La P O O O O O O La O O P La", "tags": "1100100101001000111011101110101010011110011010010110010101100001001110102121212121212111222222121111122122221112111121111112112222112222122121221111111111111111111111", "positions_angstrom": [[0.971, 10.576, 12.837], [4.522, 8.559, 9.995], [0.344, 5.976, 6.284], [9.718, 9.804, 5.473], [3.363, 4.341, 10.017], [4.152, 6.838, 7.971], [7.251, 0.693, 5.357], [10.066, 4.449, 14.917], [0.529, 8.757, 7.592], [7.294, 0.535, 11.254], [0.458, 9.596, 8.964], [3.5, 6.407, 6.544], [4.639, 7.378, 11.102], [6.832, 5.11, 6.834], [0.654, 3.058, 8.016], [5.507, 4.121, 6.703], [6.914, 10.497, 9.796], [9.045, 8.703, 11.133], [7.873, 5.67, 9.167], [6.113, 8.684, 7.977], [7.645, 4.887, 11.594], [4.156, 3.093, 9.375], [7.283, 6.095, 10.576], [4.323, 5.068, 6.087], [10.17, 8.044, 12.06], [2.029, 1.189, 13.044], [1.258, 4.891, 11.44], [5.189, 3.599, 8.211], [1.346, 1.999, 8.992], [5.562, 2.706, 5.831], [4.8, 7.932, 12.572], [8.28, 10.356, 7.56], [7.504, 3.342, 13.577], [6.818, 10.139, 8.244], [4.544, 0.043, 5.441], [0.701, 3.401, 11.72], [2.895, 5.127, 11.352], [5.952, 0.552, 12.16], [9.512, 9.18, 9.668], [5.759, 1.071, 5.994], [3.595, 9.379, 7.591], [3.132, 6.697, 11.001], [4.985, 2.439, 10.628], [9.48, 6.137, 7.214], [4.989, 2.599, 13.414], [8.721, 3.647, 7.565], [3.735, 7.748, 5.582], [1.566, 9.19, 10.038], [0.486, 8.895, 5.957], [7.835, 2.088, 11.219], [7.921, 7.487, 11.076], [1.92, 6.02, 6.762], [4.563, 8.34, 8.395], [2.194, 8.028, 17.686], [1.916, 9.595, 5.513], [5.688, 6.257, 10.585], [0.292, 7.362, 5.388], [4.804, 1.685, 12.061], [6.184, 3.097, 14.488], [8.717, 0.44, 6.089], [3.476, 9.358, 5.963], [0.119, 4.393, 5.806], [10.071, 3.192, 6.8], [8.107, 3.41, 12.102], [9.642, 1.796, 6.087], [0.574, 0.648, 8.588], [2.974, 2.072, 8.851], [0.904, 2.384, 10.509], [6.477, 2.012, 15.589], [8.234, 5.179, 7.702], [8.342, 9.982, 11.877], [5.866, 0.78, 7.59], [6.404, 6.152, 23.204], [7.941, 7.117, 14.873], [4.655, 7.265, 22.913], [6.417, 6.96, 19.147], [6.403, 4.779, 24.676], [4.588, 4.861, 20.606], [1.157, 3.488, 24.304], [5.967, 8.831, 19.621], [2.906, 4.779, 24.675], [4.265, 6.107, 18.9], [8.156, 8.738, 24.3], [8.267, 8.002, 16.742], [1.158, 9.993, 22.718], [8.238, 7.381, 18.676], [0.498, 9.453, 17.68], [4.574, 0.7, 18.935], [2.904, 6.152, 23.202], [2.905, 10.029, 24.676], [9.905, 0.905, 23.2], [9.905, 4.781, 24.677], [2.905, 2.338, 24.731], [6.405, 7.588, 24.729], [8.288, 3.543, 18.8], [1.157, 4.743, 22.72], [3.131, 2.088, 18.527], [9.017, 9.767, 17.649], [1.536, 0.488, 18.656], [3.829, 3.41, 17.093], [9.428, 3.842, 20.33], [8.153, 4.743, 22.721], [8.156, 3.488, 24.304], [6.585, 4.62, 18.522], [9.905, 2.34, 24.728], [2.904, 7.588, 24.727], [4.655, 2.017, 22.914], [9.905, 7.591, 24.728], [2.98, 0.858, 21.089], [6.244, 6.022, 20.946], [1.34, 6.976, 14.05], [8.153, 9.993, 22.716], [1.408, 10.122, 15.954], [10.081, 0.652, 21.054], [-0.167, 7.81, 16.4], [2.992, 8.781, 20.557], [8.155, 7.268, 22.913], [1.699, 3.17, 19.413], [0.669, 6.04, 19.72], [4.677, 10.138, 20.578], [6.21, 6.784, 17.061], [6.353, 0.603, 21.122], [1.343, 10.296, 20.58], [6.405, 0.902, 23.204], [2.857, 5.784, 21.066], [4.338, 3.194, 19.756], [9.904, 10.031, 24.67], [1.156, 8.738, 24.3], [4.655, 9.99, 22.719], [1.157, 2.02, 22.913], [2.238, 7.245, 19.554], [0.802, 4.342, 20.592], [4.656, 4.741, 22.718], [6.406, 2.338, 24.73], [6.406, 10.029, 24.675], [4.656, 8.736, 24.302], [5.587, 4.449, 15.183], [8.155, 2.019, 22.912], [2.905, 0.902, 23.204], [1.766, 7.027, 15.968], [1.155, 7.268, 22.912], [5.016, 5.057, 17.174], [9.904, 6.153, 23.204], [4.656, 3.487, 24.302], [3.328, 1.014, 12.062], [9.698, 3.619, 12.201], [1.526, 2.746, 12.975], [3.466, 9.242, 14.925], [2.995, 3.89, 14.826], [5.531, 7.64, 14.829], [9.579, 6.317, 13.612], [3.664, 6.134, 15.91], [6.733, 9.18, 16.104], [1.944, 8.61, 12.201], [0.182, 4.043, 16.249], [2.738, 1.181, 14.532], [0.531, 8.709, 19.602], [7.806, 1.697, 18.752], [1.175, 5.23, 16.6], [3.537, 4.769, 12.746], [1.075, 2.833, 16.141], [6.256, 0.577, 17.248], [3.665, 0.609, 16.675], [9.578, 3.94, 17.319], [2.843, 10.481, 15.582], [8.223, 10.168, 20.176]]}, "run_times": ["melt and quench of 2 cells with the learned potential PET-MAD, 64 runs (166 atoms): 2,518 to 6,995 s each on 4 vCPUs (AMD EPYC, Intel Xeon).", "r²SCAN relaxation, 128 runs (166 atoms): 120 to 967 s each on 16 vCPUs (AMD EPYC, Intel Xeon).", "HSE06 single point, 4 runs (166 atoms): 465 to 1,938 s each on 16 vCPUs (AMD EPYC, Intel Xeon)."]}